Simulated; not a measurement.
{"formula": "SrPt(PO4)2", "space_group": "C2/m", "property": "refractive index and optical absorption", "method": {"name": "r²SCAN by independent particles, moved to HSE06's gap, without excitons, local fields, phonons or spin–orbit coupling", "program": "dft", "known_error": "In our tests on 54 crystals with direct gaps over 1.2 eV, it missed the refractive index measured below the gap by 3% on average, while Abbe numbers were about a quarter too high, and absorption near the edge was often only half the measured."}, "notes": ["If p, d or f levels of Pt form a band edge, spin–orbit coupling mixes them, which can brighten a weak or forbidden transition, though not one that parity forbids, and can shrink the spread between polarisations.", "If this gap lies between the filled and the empty d levels of Pt, excitations within that shell can absorb light far below it.", "The onsets share the error of HSE06's gap. We have no test on such crystals, and in our tests on nine compounds of Pd, Pt or Ir without moments, none an oxide, fluoride or chloride, HSE06 missed the measured gap by 0.3 eV on average, either way.", "Coordinates of k are in the reciprocal axes of the conventional cell.", "The remaining notes are on the crystal's structure and ground state.", "In our tests on compounds of Rh, Ir, Pd, Pt or Au with oxygen or a halogen, the gap in r²SCAN was typically 30 to 50% narrower than HSE06's, which may itself be too wide."], "values": {"refractive_index_at_long_wavelengths": 1.86, "electronic_permittivity": 3.45, "refractive_index_at_589_nm": 1.9, "refractive_index_at_589_nm_by_polarisation": {"at 21° from a": 1.85, "along b": 1.9, "at 17° from c": 1.94}, "birefringence_at_long_wavelengths": 0.08, "birefringence_at_589_nm": 0.091, "abbe_number": 29, "onset_of_direct_absorption_at_1_per_μm_eV": 3.94, "onset_above_band_gap_eV": 0.51, "onset_of_direct_absorption_at_10_per_μm_eV": 4.86, "direct_absorption_at_589_nm_per_μm": 0, "efficiency_of_an_ideal_solar_cell_0.5_μm_thick_by_direct_absorption_percent": 0.1}, "structure": {"cell": {"a": 7.9, "b": 5.192, "c": 7.467, "beta": 93.97}, "sites": [["Sr", "2a", 0, 0, 0], ["Pt", "2c", 0, 0, 0.5], ["P", "4i", 0.3707, 0, 0.7092], ["O", "4i", 0.2497, 0, 0.541], ["O", "4i", 0.3039, 0, 0.8933], ["O", "8j", 0.0132, 0.2554, 0.2997]], "relaxed_in": "r²SCAN", "starting_structure": "a calculated one, made by putting other elements into a structure from the Materials Project or the Crystallography Open Database and relaxing it with the learned potential PET-OMat"}, "ground_state": {"method": "r²SCAN", "program": "dft", "energy_above_hull_meV_per_atom": 0, "magnetic_order": "none"}, "notes_on_the_results": {"notes": ["Every transition is moved up by 1.37 eV, which makes the least direct gap 3.78 eV, as in HSE06. The band gap in HSE06 is 3.43 eV, and without phonons nothing is absorbed between the two.", "The transition across r²SCAN's least direct gap, at a point near k = (0.26, 0.49, −0.43), is forbidden or nearly so: its Kane energy 2|p|²/m is under 0.01 eV. The first transition at that point whose mean Kane energy is 1 eV or more lies 2.98 eV higher.", "Some polarisation reaches 1 per μm at 3.93 eV, and at 4.76 eV all of them do, a spread of 0.83 eV. The first polarisation lies along b and the last at 35° from c, 90° apart.", "Up to 11 eV, the mean ε₂, smoothed by 0.1 eV, has peaks of 3.3 at 5.7 eV, 3.4 at 6.8 eV and 2.5 at 7.5 eV.", "Spin–orbit coupling, which is left out, widens the band gap by 0.10 eV, but hardly changes the least direct one."]}, "run_times": {"this_property": ["HSE06 single point with band energies (12 atoms, 64 k-points, bands at 6 k-points): 16 s on 16 vCPUs (AMD EPYC).", "r²SCAN single point with independent-particle optics, 2 runs (12 atoms, 108 k-points): 14 s (1 k-point for the optics, 28 empty bands) and 5.8 min (45 empty bands, k·p interpolation between the k-points) on 4 vCPUs (AMD EPYC).", "Together these used 28 vCPU-minutes."]}}